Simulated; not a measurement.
{"formula": "In2GaVO6", "space_group": "R3", "property": "magnetic ordering temperature, exchange couplings and magnons", "method": {"name": "r²SCAN+U (U = 1 eV on V) fit to collinear orders' energies, with a classical Monte Carlo", "program": "The DFT code and UppASD 6.0.2", "known_error": "On oxides and fluorides with a U it was mostly too low, and came within a quarter of the measured ordering temperature for 7 of 9 in our first test but only 1 of 11 in a second, where it gave 0.1 to 2 times the measured one, and it was far too high for a ferromagnetic iodide."}, "notes": ["These values belong to the calculated collinear order, which may well not be the real one, and another order would have others.", "The couplings are from the energies of collinear orders, with the relaxed crystal held. 18 runs were made, in cells of up to 40 atoms. The k-meshes have 24 to 49 points.", "The model leaves out anisotropy, which can hold a collinear order against a small gain.", "The Curie–Weiss temperature is much rougher than an ordering temperature, and can have the wrong sign where couplings compete.", "A coupling's neighbours are the number of such pairs that an atom of its first site has, on average.", "With the same couplings, quantum spins S would have mean-field and Curie–Weiss temperatures (S + 1)/S times as large as these classical ones.", "With a U the couplings and magnons may still be too strong. Classical spins order too low, which can hide that in the temperature.", "The remaining notes are on the crystal's structure and ground state.", "In our tests on oxides, the gap in r²SCAN with a U missed measured ones by 0.5 eV on average, and was about as often too wide as too narrow.", "r²SCAN+U can choose the wrong magnetic order, or give one to a crystal that really has none."], "caution": "Some of these results are doubtful; see the notes after them.", "structure": {"cell": {"a": 5.274, "c": 13.899}, "sites": [["In", "3a", 0, 0, 0], ["In", "3a", 0, 0, 0.4988], ["Ga", "3a", 0, 0, 0.2159], ["V", "3a", 0, 0, 0.7142], ["O", "9b", 0.0523, 0.7046, 0.2823], ["O", "9b", 0.0551, 0.3538, 0.7838]], "relaxed_in": "r²SCAN+U (U = 1 eV on V)", "starting_structure": "a calculated one from the Alexandria database"}, "values": {"neel_temperature_K": null, "mean_field_temperature_K": null, "curie_weiss_temperature_K": -6.5, "model_keeps_the_order": false, "magnon_bandwidth_meV": null, "mean_spins_with_what_they_induce_μB": {"V": 2.0}, "chief_couplings": [{"pair": "V–V", "distance_Å": 5.27, "neighbours": 6, "spins": "67% opposed", "J_meV": -0.38}, {"pair": "V–V", "distance_Å": 5.54, "neighbours": 6, "spins": "33% opposed", "J_meV": 0.08}, {"pair": "V–V", "distance_Å": 7.65, "neighbours": 6, "spins": "opposed", "J_meV": 0.01}, {"pair": "V–V", "distance_Å": 9.13, "neighbours": 6, "spins": "67% opposed", "J_meV": 0.0}, {"pair": "V–V", "distance_Å": 9.29, "neighbours": 6, "spins": "33% opposed", "J_meV": 0.0}]}, "ground_state": {"method": "r²SCAN+U", "program": "dft", "energy_above_hull_meV_per_atom": 51, "magnetic_order": "antiferromagnetic"}, "notes_on_the_results": {"notes": ["They are fitted to E = −Σ J e·e over pairs of unit vectors, so a positive J favours parallel spins. There are 6 couplings, out to 9.3 Å, which take in those of longer bonds. Of the couplings, 1 is too small to tell from none, and taken as none. The fit misses the energies by 0.00 meV per spin, where those energies span 1.9 meV per spin.", "All of one atom's couplings add up to: V +0.85 meV. In such a sum each counts as positive where it favours this order. In the model, parallel spins lie 1.3 meV per spin above this order, with the structure held.", "Cooled in UppASD, the model ends in a spiral or canted state, 0.14 meV per spin below this order. That gain is 25.3% of the cooled state's energy. In that state the V–V pairs at 5.27 Å that are parallel in this order have a mean cosine of −0.50, and the V–V pairs at 5.27 Å that are opposed in this order have a mean cosine of −0.49.", "In a classical Monte Carlo (UppASD) the cooled state orders at 1.4 K, against 4.4 K in mean field. Since that state isn't the collinear order that was calculated, neither of its temperatures is given as a value. In one direction the order has next to no stiffness, so the Monte Carlo's figure depends much on the shape of the sample that was simulated, and isn't given as a value."]}, "run_times": {"this_property": ["r²SCAN+U single point, 16 runs (spin-polarised): from 11 s (20 atoms, 48 k-points) to 33 s (40 atoms, 24 k-points) on 16 vCPUs (AMD EPYC), summing to 6.4 min.", "r²SCAN+U single point, 2 runs (20 atoms, 49 k-points, spin-polarised): 15 to 19 s each on 4 vCPUs (AMD EPYC).", "UppASD, classical Heisenberg Monte Carlo temperature scan with the model's ground state (2 spins and 30 couplings per cell, supercells of some thousands of spins): 48 s on 16 vCPUs (Intel Xeon).", "Together these used 2.0 vCPU-hours."]}}